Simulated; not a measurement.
{"formula": "NiMnIn2O6", "space_group": "P2_1/c", "property": "dielectric response", "method": {"name": "r²SCAN+U (U = 2.4 eV on Ni and 1.7 eV on Mn) finite displacements for the vibrations and the Born charges, by forces and Berry phases, and PBEsol+U (U = 3.9 eV on Mn and 6.2 eV on Ni) perturbation theory for the electronic permittivity, at 0 K, in its magnetic order", "program": "dft", "known_error": "In our tests on magnetic insulators, nearly all with a U, PBEsol's electronic permittivity on its own structures was typically 17% above the measured one (17 crystals, whose mean errors ran from 5 to 40%), and in CrN, where it stood in as it does here, both permittivities were about 35% above those of one measured film."}, "notes": ["The indices and the reflectance, at normal incidence, hold well below the gap and above the vibrations, and the polarisability is by Clausius and Mossotti's relation. A single permittivity is a mean over directions, and the single index and the reflectance follow from the mean electronic permittivity. The principal indices are listed lowest first, and the birefringence is their spread.", "Tensors have x along a and y in the plane of a and b, and a Born tensor is that of the atom at its site's listed position, with a row for each direction of the field. An element's sites are numbered in the structure's order.", "The listed frequencies are harmonic, at Γ and transverse, with each degenerate set given once. Stability away from Γ wasn't calculated.", "The remaining notes are on the crystal's structure and ground state.", "In our tests on oxides, the gap in r²SCAN with a U missed measured ones by 0.5 eV on average, and was about as often too wide as too narrow.", "r²SCAN+U can choose the wrong magnetic order, or give one to a crystal that really has none."], "caution": "Some of these results are doubtful; see the notes after them.", "values": {"static_permittivity": 24.3, "electronic_permittivity": 7.03, "ionic_permittivity": 17.3, "refractive_index": 2.65, "principal_refractive_indices": [2.612, 2.667, 2.677], "birefringence": 0.065, "reflectance_below_the_gap": 0.205, "electronic_polarisability_Å3_per_formula_unit": 16.6, "static_permittivity_tensor": [[16.1, 0, -0.1], [0, 16.0, 0], [-0.1, 0, 40.8]], "electronic_permittivity_tensor": [[6.91, 0, 0.13], [0, 7.17, 0], [0.13, 0, 7.03]], "born_charges_e": [{"site": "Ni", "mean": 2.3, "tensor": [[2.21, 0.14, -0.14], [-0.05, 2.34, 0.14], [0.09, 0.19, 2.36]]}, {"site": "Mn", "mean": 4.1, "tensor": [[4.04, 0.29, 0.47], [-0.02, 4.19, -0.28], [0.13, -0.07, 4.07]]}, {"site": "In", "mean": 3.6, "tensor": [[3.61, 0.08, 0.28], [0.13, 3.62, 0.03], [-0.13, 0.4, 3.57]]}, {"site": "O1", "mean": -2.27, "tensor": [[-2.68, 0.52, -0.29], [0.74, -2.25, 0.39], [-0.2, 0.12, -1.88]]}, {"site": "O2", "mean": -2.31, "tensor": [[-2.05, -0.67, -0.49], [-0.57, -2.96, -0.63], [-0.33, -0.45, -1.92]]}, {"site": "O3", "mean": -2.22, "tensor": [[-1.99, 0.13, 0.34], [0.23, -1.68, 0.28], [0.54, 0.31, -2.99]]}], "infrared_active_frequencies_cm-1": [83, 92, 128, 152, 168, 184, 198, 201, 218, 244, 245, 257, 291, 298, 308, 332, 349, 363, 381, 400, 431, 446, 456, 484, 494, 509, 514, 564, 570, 571, 572, 611, 618], "permittivity_that_each_adds": [0.03, 8.5, 0.31, 0.07, 0.06, 0.23, 1.02, 0.01, 0.24, 0.26, 1.12, 0.01, 0.76, 0.03, 0.48, 0.01, 0.01, 0.06, 0.01, 0.26, 0.33, 1.19, 0.27, 0.11, 0.48, 0.51, 0.2, 0.01, 0.15, 0.25, 0.12, 0.18, 0.0], "other_optical_frequencies_cm-1": [102, 117, 128, 144, 155, 200, 222, 257, 283, 338, 354, 357, 437, 457, 477, 498, 504, 519, 557, 562, 564, 575, 635, 643], "highest_polar_longitudinal_frequency_cm-1": 677}, "structure": {"cell": {"a": 5.139, "b": 5.352, "c": 9.136, "beta": 124.02}, "sites": [["Ni", "2a", 0, 0, 0], ["Mn", "2d", 0.5, 0, 0.5], ["In", "4e", 0.2246, 0.0631, 0.7472], ["O", "4e", 0.1406, 0.1896, 0.4377], ["O", "4e", 0.2448, 0.7062, 0.4281], ["O", "4e", 0.3882, 0.0577, 0.2621]], "relaxed_in": "r²SCAN+U (U = 2.4 eV on Ni and 1.7 eV on Mn)", "starting_structure": "a calculated one from the Materials Project"}, "ground_state": {"method": "r²SCAN+U", "program": "dft", "energy_above_hull_meV_per_atom": 43, "magnetic_order": "ferromagnetic"}, "notes_on_the_results": {"notes": ["Perturbation theory here doesn't take r²SCAN with spin, so the electronic permittivity is PBEsol+U's, on the same structure. HSE06 gave no electronic permittivity. The response to a field didn't converge with the k-points of our usual mesh, and no finer one was run. So PBEsol stood in for HSE06, with a U of 3.9 eV on Mn and 6.2 eV on Ni. In our tests PBEsol+U's value was 8 to 34% above HSE06's in seven magnets, and 81% in one with a narrow gap, so it doesn't compare well with another crystal's in HSE06.", "Of the 17.3 that the ions add to the mean permittivity, 8.50 comes from the vibration at 92 cm⁻¹ (kinetic energy 60% O, 20% In and 14% Mn). The polar vibrations' mean frequency, weighted by what each adds and taken over inverse squares, is 124 cm⁻¹.", "The lowest optical vibration's kinetic energy is 75% In and 16% O, and the highest one's 100% O.", "The structure's symmetry forbids piezoelectricity.", "For comparison, the crystal was relaxed again and calculated wholly in PBEsol, with a U of 3.9 eV on Mn and 6.2 eV on Ni. Its volume there is 0.2% larger. That gives a mean electronic permittivity of 7.09 and a static one of 25.5, with the lowest vibration at 80 cm⁻¹. That relaxation, and any run in PBEsol with phonons or Berry phases, count in this record's times, but not in its values.", "A separate calculation in HSE06, on the structure that is given, and free to go on to a finer k-mesh, gave a mean electronic permittivity of 5.72."]}, "run_times": {"this_property": ["r²SCAN+U finite-difference Γ-point phonons with their ground state (20 atoms, 72 k-points, spin-polarised): 14 min on 16 vCPUs (AMD EPYC).", "r²SCAN+U single point with Berry-phase polarisation, 31 runs (20 atoms, 144 k-points, spin-polarised): 74 s to 4.1 min each on 16 vCPUs (AMD EPYC), summing to 71 min.", "HSE06 single point (20 atoms, 24 k-points, spin-polarised): 39 s on 16 vCPUs (AMD EPYC).", "HSE06 DFPT permittivity and Born charges with their ground state (20 atoms, 24 k-points, spin-polarised): 21 min on 32 vCPUs (AMD EPYC).", "PBEsol+U single point, 2 runs (20 atoms, spin-polarised): 14 s (54 k-points) and 82 s (200 k-points) on 4 vCPUs (Intel Xeon).", "PBEsol+U single point (20 atoms, 200 k-points, spin-polarised): 9 s on 16 vCPUs (AMD EPYC).", "PBEsol+U single point with band energies, 3 runs (20 atoms, 200 k-points, spin-polarised): from 12 s (bands at 10 k-points) to 21 s (bands at 105 k-points) on 16 vCPUs (AMD EPYC), summing to 48 s.", "PBEsol+U single point with band energies (20 atoms, 200 k-points, bands at 105 k-points, spin-polarised): 4 s on one H100 GPU.", "PBEsol+U single point with band energies, 2 runs (20 atoms, 200 k-points, spin-polarised): 47 s (bands at 20 k-points) and 87 s (bands at 60 k-points) on 4 vCPUs (Intel Xeon Platinum 8488C).", "PBEsol+U DFPT permittivity and Born charges with their ground state, 2 runs (20 atoms, spin-polarised): 80 s (24 k-points) and 4.1 min (72 k-points, 384-point k-mesh for the field's response in a reduced basis) on 16 vCPUs (AMD EPYC).", "PBEsol+U relaxation (20 atoms, 54 k-points, spin-polarised, 4 steps): 28 s on 4 vCPUs (Intel Xeon Platinum 8488C).", "PBEsol+U DFPT Γ-point phonons, permittivity and Born charges with their ground state (20 atoms, 72 k-points, 384-point k-mesh for the field's response in a reduced basis, spin-polarised): 22 min on 16 vCPUs (AMD EPYC).", "Together these used 42 vCPU-hours and 4 s of an H100."]}}